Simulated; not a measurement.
{"formula": "C14H8AsF8N3S", "space_group": "C2/c", "property": "relaxed structure and formation energy", "method": {"name": "r²SCAN+rVV10", "program": "dft", "known_error": "On molecular and organic crystals with hydrogen in our tests, none with a Hubbard U, it put 14 formation energies 0.1 eV per atom below their measured enthalpies, and made volumes 5% too small, on average. Its competing phases and elements may have used any of our builds. Put on one zero, their energies agreed within 0.13 meV per atom in nine of ten, but about one magnetic run in fifty ended in another state."}, "notes": ["The hull is built from a list of measured and predicted phases of these elements, in the same method. Most of those were relaxed by a learned potential and then loosely by DFT, which in a few left the potential's cell as it was.", "The formation energy leaves out zero-point energy, which matters with so much hydrogen.", "The cohesive energy is relative to free atoms, and not to free molecules.", "An organic compound can lie far above the hull and still keep, since its bonds change only over high barriers.", "The groups are judged by their atoms' distances, and leave out bonds to metals.", "A label such as C1 counts that element's sites, in the structure's order.", "Our list of phases has no other structure of this formula, so none was compared."], "caution": "Some of these results are doubtful; see the notes after them.", "values": {"formation_energy_eV_per_atom": -0.554, "energy_above_hull_meV_per_atom": 277, "cohesive_energy_eV_per_atom": 4.96, "band_gap_eV": 1.49, "gap_is_direct": true, "least_direct_gap_eV": 1.49, "density_g_per_cm3": 2.02, "volume_Å3_per_atom": 11.22, "magnetic_order": "none", "covalent_groups_of_non_metals_per_formula_unit": {"C14H8F2N3S": 1, "AsF6": 1}, "dimensions_of_bonding": 0, "is_polar": false, "nearest_neighbours_Å": {"C–H": 1.08, "C–N": 1.33, "C–F": 1.34, "C–C": 1.38, "N–S": 1.55, "As–F": 1.73}, "neighbours": {"C1": "2 N at 1.33 and 1.37 Å and 1 C at 1.45 Å", "C2, C4, C6 and C7": "1 H at 1.08 Å and 2 C at 1.38 to 1.40 Å (C–C–C 118 to 120°)", "C3": "1 F at 1.34 Å and 2 C at 1.39 Å", "C5": "3 C (2 at 1.40 and 1 at 1.45 Å)", "H1, H2, H3 and H4": "1 C at 1.08 Å", "As": "6 F (2 at 1.73, 2 at 1.74 and 2 at 1.75 Å) [AsF₆ octahedron]", "N1": "2 C at 1.33 Å (123° apart)", "N2": "1 C at 1.37 Å and 1 S at 1.55 Å (C–N–S 118°)", "S": "2 N at 1.55 Å (113° apart)", "F1, F2 and F4": "1 As at 1.73 to 1.75 Å", "F3": "1 C at 1.34 Å"}, "lowest_mixture_of_other_formulas": [{"formula": "C", "share_of_atoms": 0.397}, {"formula": "NH4(HF)3F", "space_group": "R3c", "share_of_atoms": 0.392, "formation_energy_eV_per_atom": -1.365, "structure_is_from": "the Materials Project"}, {"formula": "AsF3", "space_group": "Pna2_1", "share_of_atoms": 0.114, "formation_energy_eV_per_atom": -2.296, "structure_is_from": "the Materials Project"}, {"formula": "N2", "space_group": "P4_2/mnm", "share_of_atoms": 0.053, "formation_energy_eV_per_atom": -0.047, "structure_is_from": "the Materials Project"}, {"formula": "S", "share_of_atoms": 0.029}, {"formula": "CF4", "space_group": "C2/c", "share_of_atoms": 0.015, "formation_energy_eV_per_atom": -2.036, "structure_is_from": "the Materials Project"}], "energy_above_that_mixture_meV_per_atom": 277}, "structure": {"cell": {"a": 14.586, "b": 15.842, "c": 7.918, "beta": 120.86}, "sites": [["C", "8f", 0.0875, 0.1237, 0.2818], ["C", "8f", 0.1521, 0.4299, 0.6755], ["C", "8f", 0.1623, 0.483, 0.1902], ["C", "8f", 0.1683, 0.0131, 0.7838], ["C", "8f", 0.1756, 0.0753, 0.2979], ["C", "8f", 0.2338, 0.3836, 0.6811], ["C", "8f", 0.2499, 0.4399, 0.2086], ["H", "8f", 0.0822, 0.4001, 0.6628], ["H", "8f", 0.0986, 0.0443, 0.7688], ["H", "8f", 0.2293, 0.3155, 0.6742], ["H", "8f", 0.2529, 0.3717, 0.2161], ["As", "4e", 0, 0.7667, 0.25], ["N", "4e", 0, 0.0833, 0.25], ["N", "8f", 0.1001, 0.2098, 0.3014], ["S", "4e", 0, 0.2638, 0.25], ["F", "8f", 0.0738, 0.1557, 0.9208], ["F", "8f", 0.0737, 0.3108, 0.9216], ["F", "8f", 0.084, 0.4385, 0.1894], ["F", "8f", 0.0908, 0.2324, 0.6677]], "relaxed_in": "r²SCAN+rVV10", "before_relaxation": {"source": "a measured one from the Crystallography Open Database", "space_group": "C2/c", "cell": {"a": 14.493, "b": 16.342, "c": 7.903, "beta": 116.34}, "sites": [["C", "8f", 0.0863, 0.1222, 0.2819], ["C", "8f", 0.1537, 0.4328, 0.6794], ["C", "8f", 0.162, 0.4839, 0.1814], ["C", "8f", 0.1701, 0.0104, 0.7978], ["C", "8f", 0.1755, 0.0746, 0.2999], ["C", "8f", 0.236, 0.3861, 0.6881], ["C", "8f", 0.2474, 0.4427, 0.1919], ["H", "8f", 0.0939, 0.4076, 0.6748], ["H", "8f", 0.1096, 0.0366, 0.7886], ["H", "8f", 0.2312, 0.3281, 0.6843], ["H", "8f", 0.2499, 0.3846, 0.1913], ["As", "4e", 0, 0.7725, 0.25], ["N", "4e", 0, 0.0822, 0.25], ["N", "8f", 0.0987, 0.2053, 0.3023], ["S", "4e", 0, 0.2582, 0.25], ["F", "8f", 0.055, 0.1526, 0.9128], ["F", "8f", 0.0567, 0.3023, 0.9134], ["F", "8f", 0.082, 0.4388, 0.177], ["F", "8f", 0.0982, 0.2275, 0.6872]]}}, "measured": ["Measured at 163 K: a = 14.493 Å, b = 16.342 Å, c = 7.903 Å and β = 116.34° (Inorganic Chemistry, 2008; COD 4306444). The relaxed volume is 6.4% smaller. In the measured cell, the relaxed fractional coordinates put every atom within 0.28 Å of its measured place. One As atom's 6 nearest F in the measured crystal lie at a mean of 1.70 Å, and in the relaxed one the same atoms lie at a mean of 1.74 Å. Either the calculation or the measurement may be at fault, since published coordinates are often much less sure than the cell."], "notes_on_the_results": {"notes": ["DFT reaches this structure both by itself and after a learned potential has taken the relaxation's first steps. No distortion of lower symmetry was looked for, except any that an order of spins or orbitals brings, so the crystal may be unstable against one.", "Its volume ends 6% smaller than in the measured structure from which it began. The calculation leaves out thermal and zero-point expansion.", "The strongest bonds, judged by their lengths, form separate C₁₄H₈N₃SF₂ and AsF₆ groups, and the shortest contact between those is H–F at 2.27 Å. Between atoms other than H it is C–F at 2.81 Å.", "The formation energy is relative to graphite, H₂ molecules, grey As, N₂ molecules, orthorhombic S₈ and F₂ molecules.", "No moments survive from a start with parallel spins.", "The band gap is direct, at Γ. The valence bands are as high at a point near k = (0.09, 0.98, −0.24), to within 0.01 eV. Here k is in the reciprocal axes of the conventional cell.", "In our tests on crystals of molecules, so narrow a gap in r²SCAN+rVV10 was typically 25 to 40% narrower than HSE06's, which may itself be too narrow."]}, "run_times": {"relaxation_and_ground_state": ["The learned potential PET-MAD, first guess at the structure, which DFT may not use (70 atoms): 30 s on 4 vCPUs (AMD EPYC).", "r²SCAN+rVV10 single point, 2 runs (70 atoms, 12 k-points, spin-polarised): 12 to 17 s each on 16 vCPUs (Intel Xeon).", "r²SCAN+rVV10 relaxation, 5 runs (70 atoms): from 8 s (12 k-points, 2 steps) to 36 s (12 k-points, 12 steps) on 16 vCPUs, summing to 2.1 min.", "r²SCAN+rVV10 single point with band energies, 3 runs (70 atoms, 18 k-points): from 16 s (bands at 31 k-points) to 69 s (bands at 53 k-points) on 16 vCPUs, summing to 1.8 min.", "Together these used 72 vCPU-minutes."]}}